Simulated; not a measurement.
{"formula": "BaPdTeO6", "space_group": "P312", "property": "Pockels effect", "method": {"name": "r²SCAN perturbation theory for χ⁽²⁾, the Raman tensors, the Born charges and the vibrations at Γ, in a clamped cell at 0 K and at low optical frequency", "program": "The DFT code, with our own scripts for combining those by Veithen, Gonze and Ghosez's formula", "known_error": "In our tests on ten bulk crystals with gaps over 1.5 eV in r²SCAN, a main entry was typically 16% from the measured one and 0.6 to 1.3 times it, but three or four times off against films of AlN and GaN, and other entries were rougher."}, "notes": ["r is in Voigt's notation, with x along a and z along c. Symmetry gives the entries that aren't listed, and all change sign in the inverted crystal.", "Each largest value is over all polarisations of the light and directions of the field. The field's sense, which isn't given, is the one that makes r positive, and its parts' signs follow that.", "A field E changes the refractive index n by −n³rE/2.", "The values leave out spin–orbit coupling.", "The remaining notes are on the crystal's structure and ground state.", "In our tests on compounds of Rh, Ir, Pd, Pt or Au with oxygen or a halogen, the gap in r²SCAN was typically 30 to 50% narrower than HSE06's, which may itself be too wide."], "values": {"largest_r_pm_per_V": 1.23, "largest_n3r_pm_per_V": 13.1, "largest_n3r_over_the_permittivity_along_the_field_pm_per_V": 1.15, "of_the_largest_r": {"light_polarised": "at θ = 72° from z and φ = 0° from x", "field": "at θ = 90° from z and φ = 90° from x", "electrons_part_pm_per_V": 1.58, "ions_part_pm_per_V": -0.35, "clamped_permittivity_along_the_field": 11.4, "vibrations_that_give_most": [{"frequency_cm-1": 313, "part_pm_per_V": 0.3, "kinetic_energy": "52% on O and 39% on Te"}, {"frequency_cm-1": 92, "part_pm_per_V": -0.22, "kinetic_energy": "70% on Ba and 11% on Te"}, {"frequency_cm-1": 491, "part_pm_per_V": -0.2, "kinetic_energy": "82% on O and 16% on Pd"}]}, "r_pm_per_V": {"r22": -1.1, "r41": -0.41}, "electrons_parts_pm_per_V": {"r22": -1.75, "r41": 0.0}, "ions_parts_pm_per_V": {"r22": 0.66, "r41": -0.41}, "refractive_indices_for_light_polarised": {"across c": 2.235, "along c": 1.808}}, "structure": {"cell": {"a": 5.22, "c": 5.841}, "sites": [["Ba", "1a", 0, 0, 0], ["Pd", "1d", "1/3", "2/3", 0.5], ["Te", "1f", "2/3", "1/3", 0.5], ["O", "6l", 0.3798, 0.0095, 0.6873]], "relaxed_in": "r²SCAN", "starting_structure": "a calculated one from the Alexandria database"}, "ground_state": {"method": "r²SCAN", "program": "dft", "energy_above_hull_meV_per_atom": 0, "magnetic_order": "none"}, "notes_on_the_results": {"notes": ["The electrons' response keeps r²SCAN's own gap, which is about 2.1 eV on its k-mesh, though a mesh can miss the band edges. The cell is clamped, as above its acoustic resonances, so the part that a piezoelectric strain adds is left out.", "The product n³r is largest for about the same light and field as r.", "The ratio of n³r to the clamped permittivity along the field is largest for about the same light and field as r."]}, "run_times": {"this_property": ["r²SCAN DFPT Raman tensors and χ⁽²⁾ with their ground state (9 atoms, 100 k-points, further k-points of its own for the field's response): 42 s on 16 vCPUs (AMD EPYC).", "r²SCAN DFPT Γ-point phonons, permittivity and Born charges with their ground state (9 atoms, 5×5×5 k-mesh, further k-points of its own for the field's response): 25 s on 16 vCPUs (AMD EPYC).", "Together these used 18 vCPU-minutes."]}}